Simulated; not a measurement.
{"formula": "Ba2Ga3Sn", "space_group": "Fmmm", "property": "orbital make-up of the electronic states", "method": {"name": "r²SCAN, with Löwdin's projections of the states", "program": "our DFT code", "known_error": "In our tests on 61 crystals, our DFT code and VASP agreed within 0.05 eV on a centre and 1 point on a share nine times in ten, but another choice of orbitals often changes a share by 10 to 60% of itself, and typically moves a centre by 0.1 eV, or by 0.3 for an early metal's d and 0.7 for a metal's p."}, "notes": ["Our DFT code projects the states on free atoms' orbitals, made orthogonal by Löwdin's method, and our own script averages over energy, so counts and shares are approximate.", "A shell's centre is the mean energy of the middle 80% of its filled states, over all its element's atoms, and its marks are the means around their 10% and 90% points. Its count includes its share of the bonds, so a formally empty shell has one too.", "Energies are from the Fermi level, and states are counted down to −17 eV. A shell may have gaps between its marks, so its centre is a mean and needn't be a level. Weight in a distant band can pull a mark far out, and the centre too.", "Densities of states are of both spins, and are converged to about 5%, except beside narrow peaks and in dips. Those at the Fermi level are averaged over about 0.1 eV, so beside a steep edge they take in its tail.", "The rest of the states lies in shells that aren't named, such as most elements' outer s, or in no orbital, as between the atoms. Most metals' empty p shells aren't projected on, so their neighbours' counts and shares take in part of that weight.", "The empty d shell of Ba is projected on for the shares, and not for the counts.", "The d shell of Ba is wide enough to take in part of the neighbours' states, so its weight at the Fermi level can be too high.", "These states are calculated without spin–orbit coupling, which would split Ba 5p and Sn 5p."], "values": {"filled_shells": {"Ba 5p": {"electrons_per_atom": 6.0, "centre_eV": -13.8, "lower_mark_eV": -14.0, "upper_mark_eV": -13.4}, "Ga 4s": {"electrons_per_atom": 1.2, "centre_eV": -6.5, "lower_mark_eV": -8.6, "upper_mark_eV": -3.2}, "Ga 4p": {"electrons_per_atom": 2.6, "centre_eV": -2.31, "lower_mark_eV": -7.6, "upper_mark_eV": -0.5}, "Sn 5s": {"electrons_per_atom": 1.4, "centre_eV": -7.42, "lower_mark_eV": -8.8, "upper_mark_eV": -4.0}, "Sn 5p": {"electrons_per_atom": 3.3, "centre_eV": -2.1, "lower_mark_eV": -6.4, "upper_mark_eV": -0.6}}, "states_at_the_fermi_level_per_eV_per_atom": 0.29, "mean_states_per_eV_per_atom_in_ranges_from_the_fermi_level": {"−1.5 to 0 eV": 0.63, "−0.3 to 0 eV": 0.43, "0 to 0.3 eV": 0.26, "0 to 1.5 eV": 0.38}, "shares_at_the_fermi_level_percent": {"Ba 5d": 47, "Ga 4p": 37, "Sn 5p": 13, "Ga 4s": 1, "the rest": 3}, "states_at_the_fermi_level_per_eV_per_atom_of_its_element": {"Ba 5d": 0.41, "Ga 4s": 0.003, "Ga 4p": 0.22, "Sn 5s": 0.006, "Sn 5p": 0.22}}, "structure": {"cell": {"a": 9.021, "b": 10.358, "c": 15.627}, "sites": [["Ba", "8f", 0.25, 0.25, 0.25], ["Ba", "8h", 0, 0.241, 0], ["Ga", "8i", 0, 0, 0.3414], ["Ga", "16n", 0.2388, 0, 0.4204], ["Sn", "8i", 0, 0, 0.168]], "relaxed_in": "r²SCAN", "starting_structure": "a calculated one from the Alexandria database"}, "ground_state": {"method": "r²SCAN", "program": "our DFT code", "energy_above_hull_meV_per_atom": 0, "magnetic_order": "none"}, "notes_on_the_results": {"notes": ["Within 1.5 eV of the Fermi level the density of states, per eV and atom and averaged over about 0.1 eV, is highest (0.89) at −1.20 eV. It stays above half of that from −2.28 to −0.12 eV, which reaches beyond those 1.5 eV. Within 1.5 eV of the Fermi level it is lowest (0.25) at +0.10 eV."]}, "run_times": {"this_property": ["Our DFT code, r²SCAN single point with density of states, 2 runs (12 atoms, 6×6×6 k-mesh, 11×11×11 k-mesh for the density of states): 54 to 60 s each on 16 vCPUs (AMD EPYC).", "Of these, the runs added for the analysis of the shells (methods run: r²SCAN) used 16 vCPU-minutes.", "Of these, the runs added for the analysis of the Fermi level (methods run: r²SCAN) used 14 vCPU-minutes.", "A calculation may also rest on runs that weren't added for it."]}}